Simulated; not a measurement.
{"formula": "Y3Rh2Ir", "space_group": "P-3m1", "property": "plasma frequency and Fermi velocity", "method": {"name": "r²SCAN", "program": "The DFT code and BoltzTraP2 26.3.1", "known_error": "In our tests on 28 metals, its plasma frequencies missed the measured ones by 13% in the median and were mostly too high, most of all in the magnets Fe and FeSn, at 1.7 and 2.6 times the measured."}, "notes": ["BoltzTraP2 interpolated the bands from 5439 irreducible k-points. The sums over the Fermi surface are at 300 K, without spin–orbit coupling. The plasma frequency is Drude's, unscreened. All electrons are taken to have one mean free path λ, which isn't calculated. Correlations that make electrons heavier are left out."], "structure": {"cell": {"a": 4.829, "c": 11.836}, "sites": [["Y", "2c", 0, 0, 0.2492], ["Y", "2d", "1/3", "2/3", 0.0834], ["Y", "2d", "1/3", "2/3", 0.5841], ["Rh", "1a", 0, 0, 0], ["Rh", "1b", 0, 0, 0.5], ["Rh", "2d", "1/3", "2/3", 0.335], ["Ir", "2d", "1/3", "2/3", 0.8333]], "relaxed_in": "r²SCAN", "starting_structure": "a calculated one from the Alexandria database"}, "values": {"plasma_frequency_eV": 3.78, "rms_fermi_velocity_1e5_m_per_s": 4.91, "resistivity_times_mean_free_path_1e-16_ohm_m2": 18.5, "lowest_plasma_frequency_eV": 3.78, "highest_plasma_frequency_eV": 3.79, "resistivity_times_mean_free_path_along_best_axis_1e-16_ohm_m2": 18.4, "resistivity_times_mean_free_path_along_worst_axis_1e-16_ohm_m2": 18.6}, "ground_state": {"method": "r²SCAN", "program": "dft", "energy_above_hull_meV_per_atom": 0, "magnetic_order": "none"}, "notes_on_the_results": {"notes": ["The plasma frequency is 3.79 eV in the ab plane and 3.78 along c, with a root mean square of 3.78. On their own k-mesh, these sums have 0.45 states per eV and atom at the Fermi level.", "The resistivity times λ is 18.6 × 10⁻¹⁶ Ω m² in the ab plane and 18.4 along c, with a harmonic mean of 18.5."]}, "run_times": {"this_property": ["r²SCAN single point with band energies, 17 runs (12 atoms, 243 k-points): from 7 s (bands at 50 k-points) to 48 s (bands at 907 k-points) on 16 vCPUs (AMD EPYC), summing to 8.5 min.", "BoltzTraP2, band interpolation and Boltzmann transport, 5 runs (12 atoms, 7 bands): from 4 s (50 irreducible k-points) to 27 s (1,791 irreducible k-points) on 4 vCPUs (AMD EPYC), summing to 54 s.", "BoltzTraP2, band interpolation and Boltzmann transport (12 atoms, 7 bands, 5,439 irreducible k-points): 2.2 min on 32 vCPUs (AMD EPYC).", "Together these used 3.5 vCPU-hours."]}}